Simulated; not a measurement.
{"formula": "CaGe4O9", "space_group": "C2", "property": "vacancy", "of": {"defect": "Ge vacancy", "site": ["Ge", "4c", 0.2249, 0.286, 0.3173], "charge": 0}, "method": {"name": "r²SCAN supercell, relaxed in a fixed cell", "program": "dft", "known_error": "In 25 pure metals the vacancy's energy was 0.3 eV from the measured one on average and up to 1.1 eV off, and five vacancies other than O's in compounds with a gap were 0.2 to 1.1 eV too low; no alloy or metallic compound was checked, and of magnetic compounds only two oxides, whose O vacancies were 0.3 and 0.9 eV too high."}, "notes": ["It is in a supercell of 70 atoms that repeats every 10.1 Å.", "In the compound the chemical potential of Ge is at most its element's, and wherever it is lower, the vacancy costs less by as much.", "Only the neutral defect was calculated, though in a crystal with a gap a charged one may cost less.", "An element's sites are numbered in the order in which the structure lists them.", "The remaining notes are on the crystal's structure and ground state.", "The gap in r²SCAN is typically 20 to 30% too narrow, by our tests."], "structure": {"cell": {"a": 7.208, "b": 11.119, "c": 4.715, "beta": 116.13}, "sites": [["Ca", "2a", 0, 0, 0], ["Ge", "2a", 0, 0.6865, 0], ["Ge", "2b", 0, 0.5105, 0.5], ["Ge", "4c", 0.2249, 0.286, 0.3173], ["O", "2a", 0, 0.2295, 0], ["O", "4c", 0.1051, 0.8168, 0.8467], ["O", "4c", 0.1441, 0.5718, 0.8755], ["O", "4c", 0.2017, 0.4211, 0.4918], ["O", "4c", 0.2218, 0.6731, 0.4023]], "relaxed_in": "r²SCAN", "starting_structure": "a calculated one from the Open Quantum Materials Database"}, "values": {"formation_energy_with_its_atom_put_in_its_element_eV": 9.27, "element_as": "Ge (space group Fd-3m)", "change_of_net_moment_muB": 0.0}, "ground_state": {"method": "r²SCAN", "program": "dft", "energy_above_hull_meV_per_atom": 27, "magnetic_order": "none"}, "notes_on_the_results": {"notes": ["Of the sites that DFT relaxed, the cheapest is Ge3. With no atom moved, it would take 14.56 eV in a run without spin, and perhaps far less with spin.", "Relaxing moves the nearest atoms: 4 O by between 1.02 Å inwards and 0.34 Å outwards. That counts only the distance from the site, and the whole move is up to 2.24 Å. The distances that shorten by 0.4 Å or more, to under 3.6 Å, are 1 O–O from 3.03 to 1.40 Å, 1 O–O from 2.72 to 1.49 Å, 1 Ca–O from 5.26 to 3.59 Å, 1 Ge–O from 4.42 to 2.81 Å, 1 Ge–O from 3.81 to 2.85 Å, 1 Ge–O from 3.64 to 3.20 Å and 9 more, which may include new bonds.", "The crystal's gap in r²SCAN is 3.99 eV, and the vacancy leaves 6.0 electrons in it, about 1.0 eV above the valence band (from 0.8 to 1.3 eV in this cell). Further filled levels lie up to about 0.2 eV above the valence band.", "A learned potential (PET-OMat) gave DFT its first guesses. It also pushed the atoms around this vacancy to look for other minima, and the lowest that it reached in that way led DFT to the form that counts. Such a search can miss a still lower one. 18 further starting structures for DFT, on two of the sites, had a new bond or two between the vacancy's anions, or one anion moved into the empty site. Those gave no clearly lower form. Also relaxed: Ge3 from a starting structure with bonded anions, 0.19 eV higher (its largest move is O's 2.09 Å, its shortest new contact is O–O at 1.42 Å and its highest filled level lies about 0.9 eV above the valence band); Ge3 from a starting structure with an anion in the empty site, 0.21 eV higher (its largest move is O's 2.08 Å, its shortest new contact is O–O at 1.40 Å and its highest filled level lies about 1.4 eV above the valence band); Ge2 from a pushed guess, 0.29 eV higher (its largest move is O's 2.11 Å, its shortest new contact is O–O at 1.42 Å and its highest filled level lies about 1.2 eV above the valence band); Ge3 from a starting structure with bonded anions, 0.35 eV higher; Ge3 from the undistorted crystal, 0.59 eV higher; Ge2 from a starting structure with bonded anions, 0.60 eV higher; Ge3 from a starting structure with an anion in the empty site, 0.66 eV higher; Ge2 from a starting structure with bonded anions, 0.76 eV higher; Ge2 from a starting structure with bonded anions, 0.96 eV higher; Ge3 from a starting structure with an anion in the empty site, 0.96 eV higher; Ge2 from a starting structure with an anion in the empty site, 0.98 eV higher; Ge2 from the undistorted crystal, 1.84 eV higher; and 2 more. A further site was relaxed only with that potential, which can't rule out Ge1."]}, "run_times": {"this_property": ["The learned potential PET-OMat, relaxations of a supercell with a vacancy (69 atoms, 3 defect positions): 2.0 min on 16 vCPUs (AMD EPYC).", "r²SCAN relaxation in a fixed cell, 25 runs (9 k-points): from 26 s (69 atoms, 8 steps) to 1.7 min (69 atoms, 19 steps) on 16 vCPUs (AMD EPYC), summing to 24 min.", "r²SCAN single point, 49 runs (69 atoms): from 14 s (9 k-points) to 71 s (9 k-points, spin-polarised) on 16 vCPUs, summing to 26 min.", "r²SCAN single point, 2 runs (14 atoms): 9 s (45 k-points) and 16 s (120 k-points) on 4 vCPUs (AMD EPYC).", "Together these used 14 vCPU-hours.", "Its runs, timed or not, include those on the perfect crystal, but not any shared ones behind its element's energy."]}}